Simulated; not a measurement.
{"formula": "SrAl2B28", "space_group": "P1", "property": "electric field gradients and quadrupole couplings", "method": {"name": "r²SCAN", "program": "dft", "known_error": "In our tests on 74 crystals, 83 quadrupole couplings of various elements lay typically 10% from the measured ones, and within 25% four times in five, though small ones can be far off."}, "notes": ["The gradients are for atoms at rest. Vzz is the tensor's principal value of largest size. A coupling is the size of eQVzz/h, for the isotope's tabulated quadrupole moment Q (Stone, IAEA, INDC(NDS)-0833, 2021). A site's number counts its element's sites in the structure's order."], "caution": "Some of these results are doubtful; see the notes after them.", "values": {"sites": {"Sr1": {"Vzz_1e21_V_per_m2": 8.96, "asymmetry": 0.23, "isotope": "87Sr", "quadrupole_coupling_size_MHz": 66.1, "highest_NQR_line_MHz": 11.0}, "Sr2": {"Vzz_1e21_V_per_m2": 9.89, "asymmetry": 0.48, "isotope": "87Sr", "quadrupole_coupling_size_MHz": 72.9, "highest_NQR_line_MHz": 11.9}, "Al1": {"Vzz_1e21_V_per_m2": 5.26, "asymmetry": 0.68, "Vzz_axis": "at 83° to its shortest bond (to B)", "isotope": "27Al", "quadrupole_coupling_size_MHz": 18.7, "highest_NQR_line_MHz": 5.2}, "Al2": {"Vzz_1e21_V_per_m2": 4.91, "asymmetry": 0.93, "Vzz_axis": "at 89° to its shortest bond (to B)", "isotope": "27Al", "quadrupole_coupling_size_MHz": 17.4, "highest_NQR_line_MHz": 4.65}, "Al3": {"Vzz_1e21_V_per_m2": 5.21, "asymmetry": 0.85, "Vzz_axis": "at 83° to its shortest bond (to B)", "isotope": "27Al", "quadrupole_coupling_size_MHz": 18.5, "highest_NQR_line_MHz": 5.01}, "Al4": {"Vzz_1e21_V_per_m2": 3.67, "asymmetry": 0.02, "Vzz_axis": "at 79° to its shortest bond (to B)", "isotope": "27Al", "quadrupole_coupling_size_MHz": 13.0, "highest_NQR_line_MHz": 3.9}, "B1": {"Vzz_1e21_V_per_m2": -0.59, "asymmetry": 0.91, "isotope": "11B", "quadrupole_coupling_size_MHz": 0.578, "highest_NQR_line_MHz": 0.326}, "B2": {"Vzz_1e21_V_per_m2": -0.74, "asymmetry": 0.04, "isotope": "11B", "quadrupole_coupling_size_MHz": 0.725, "highest_NQR_line_MHz": 0.363}, "B3": {"Vzz_1e21_V_per_m2": -0.77, "asymmetry": 0.57, "isotope": "11B", "quadrupole_coupling_size_MHz": 0.759, "highest_NQR_line_MHz": 0.399}, "B4": {"Vzz_1e21_V_per_m2": -0.76, "asymmetry": 0.43, "isotope": "11B", "quadrupole_coupling_size_MHz": 0.747, "highest_NQR_line_MHz": 0.385}, "B5": {"Vzz_1e21_V_per_m2": -1.02, "asymmetry": 0.16, "isotope": "11B", "quadrupole_coupling_size_MHz": 1.0, "highest_NQR_line_MHz": 0.504}, "B6": {"Vzz_1e21_V_per_m2": -0.97, "asymmetry": 0.26, "isotope": "11B", "quadrupole_coupling_size_MHz": 0.953, "highest_NQR_line_MHz": 0.482}, "B7": {"Vzz_1e21_V_per_m2": -0.8, "asymmetry": 0.38, "isotope": "11B", "quadrupole_coupling_size_MHz": 0.781, "highest_NQR_line_MHz": 0.4}, "B8": {"Vzz_1e21_V_per_m2": -1.23, "asymmetry": 0.31, "isotope": "11B", "quadrupole_coupling_size_MHz": 1.21, "highest_NQR_line_MHz": 0.614}, "B9": {"Vzz_1e21_V_per_m2": -0.98, "asymmetry": 0.23, "isotope": "11B", "quadrupole_coupling_size_MHz": 0.957, "highest_NQR_line_MHz": 0.483}, "B10": {"Vzz_1e21_V_per_m2": -1.19, "asymmetry": 0.21, "isotope": "11B", "quadrupole_coupling_size_MHz": 1.17, "highest_NQR_line_MHz": 0.589}, "B11": {"Vzz_1e21_V_per_m2": -1.17, "asymmetry": 0.34, "isotope": "11B", "quadrupole_coupling_size_MHz": 1.14, "highest_NQR_line_MHz": 0.583}, "B12": {"Vzz_1e21_V_per_m2": -0.73, "asymmetry": 0.68, "isotope": "11B", "quadrupole_coupling_size_MHz": 0.72, "highest_NQR_line_MHz": 0.387}, "B13": {"Vzz_1e21_V_per_m2": -0.4, "asymmetry": 0.82, "isotope": "11B", "quadrupole_coupling_size_MHz": 0.394, "highest_NQR_line_MHz": 0.218}, "B14": {"Vzz_1e21_V_per_m2": 0.9, "asymmetry": 0.8, "isotope": "11B", "quadrupole_coupling_size_MHz": 0.886, "highest_NQR_line_MHz": 0.488}, "B15": {"Vzz_1e21_V_per_m2": -0.69, "asymmetry": 0.69, "isotope": "11B", "quadrupole_coupling_size_MHz": 0.678, "highest_NQR_line_MHz": 0.365}, "B16": {"Vzz_1e21_V_per_m2": -0.95, "asymmetry": 0.44, "isotope": "11B", "quadrupole_coupling_size_MHz": 0.931, "highest_NQR_line_MHz": 0.48}, "B17": {"Vzz_1e21_V_per_m2": -0.85, "asymmetry": 0.39, "isotope": "11B", "quadrupole_coupling_size_MHz": 0.838, "highest_NQR_line_MHz": 0.429}, "B18": {"Vzz_1e21_V_per_m2": 0.91, "asymmetry": 0.54, "isotope": "11B", "quadrupole_coupling_size_MHz": 0.89, "highest_NQR_line_MHz": 0.466}, "B19": {"Vzz_1e21_V_per_m2": -0.7, "asymmetry": 0.43, "isotope": "11B", "quadrupole_coupling_size_MHz": 0.688, "highest_NQR_line_MHz": 0.355}, "B20": {"Vzz_1e21_V_per_m2": -0.91, "asymmetry": 0.18, "isotope": "11B", "quadrupole_coupling_size_MHz": 0.894, "highest_NQR_line_MHz": 0.449}, "B21": {"Vzz_1e21_V_per_m2": -1.22, "asymmetry": 0.29, "isotope": "11B", "quadrupole_coupling_size_MHz": 1.19, "highest_NQR_line_MHz": 0.605}, "B22": {"Vzz_1e21_V_per_m2": -0.7, "asymmetry": 0.64, "isotope": "11B", "quadrupole_coupling_size_MHz": 0.684, "highest_NQR_line_MHz": 0.365}, "B23": {"Vzz_1e21_V_per_m2": -1.03, "asymmetry": 0.21, "isotope": "11B", "quadrupole_coupling_size_MHz": 1.01, "highest_NQR_line_MHz": 0.508}, "B24": {"Vzz_1e21_V_per_m2": -0.91, "asymmetry": 0.54, "isotope": "11B", "quadrupole_coupling_size_MHz": 0.898, "highest_NQR_line_MHz": 0.47}, "B25": {"Vzz_1e21_V_per_m2": -0.85, "asymmetry": 0.29, "isotope": "11B", "quadrupole_coupling_size_MHz": 0.832, "highest_NQR_line_MHz": 0.422}, "B26": {"Vzz_1e21_V_per_m2": -1.16, "asymmetry": 0.38, "isotope": "11B", "quadrupole_coupling_size_MHz": 1.13, "highest_NQR_line_MHz": 0.581}, "B27": {"Vzz_1e21_V_per_m2": 0.86, "asymmetry": 0.84, "isotope": "11B", "quadrupole_coupling_size_MHz": 0.846, "highest_NQR_line_MHz": 0.47}, "B28": {"Vzz_1e21_V_per_m2": -1.24, "asymmetry": 0.31, "isotope": "11B", "quadrupole_coupling_size_MHz": 1.22, "highest_NQR_line_MHz": 0.621}, "B29": {"Vzz_1e21_V_per_m2": 0.99, "asymmetry": 0.5, "isotope": "11B", "quadrupole_coupling_size_MHz": 0.971, "highest_NQR_line_MHz": 0.506}, "B30": {"Vzz_1e21_V_per_m2": 1.17, "asymmetry": 0.19, "isotope": "11B", "quadrupole_coupling_size_MHz": 1.14, "highest_NQR_line_MHz": 0.575}, "B31": {"Vzz_1e21_V_per_m2": -0.78, "asymmetry": 0.8, "isotope": "11B", "quadrupole_coupling_size_MHz": 0.767, "highest_NQR_line_MHz": 0.422}, "B32": {"Vzz_1e21_V_per_m2": 0.59, "asymmetry": 0.78, "isotope": "11B", "quadrupole_coupling_size_MHz": 0.576, "highest_NQR_line_MHz": 0.316}, "B33": {"Vzz_1e21_V_per_m2": -0.98, "asymmetry": 0.49, "isotope": "11B", "quadrupole_coupling_size_MHz": 0.965, "highest_NQR_line_MHz": 0.502}, "B34": {"Vzz_1e21_V_per_m2": -0.96, "asymmetry": 0.81, "isotope": "11B", "quadrupole_coupling_size_MHz": 0.94, "highest_NQR_line_MHz": 0.519}, "B35": {"Vzz_1e21_V_per_m2": -1.06, "asymmetry": 0.47, "isotope": "11B", "quadrupole_coupling_size_MHz": 1.04, "highest_NQR_line_MHz": 0.539}, "B36": {"Vzz_1e21_V_per_m2": -0.58, "asymmetry": 0.57, "isotope": "11B", "quadrupole_coupling_size_MHz": 0.569, "highest_NQR_line_MHz": 0.3}, "B37": {"Vzz_1e21_V_per_m2": 0.52, "asymmetry": 0.92, "isotope": "11B", "quadrupole_coupling_size_MHz": 0.508, "highest_NQR_line_MHz": 0.287}, "B38": {"Vzz_1e21_V_per_m2": -0.95, "asymmetry": 0.2, "isotope": "11B", "quadrupole_coupling_size_MHz": 0.935, "highest_NQR_line_MHz": 0.471}, "B39": {"Vzz_1e21_V_per_m2": -0.86, "asymmetry": 0.22, "isotope": "11B", "quadrupole_coupling_size_MHz": 0.841, "highest_NQR_line_MHz": 0.424}, "B40": {"Vzz_1e21_V_per_m2": 1.24, "asymmetry": 0.21, "isotope": "11B", "quadrupole_coupling_size_MHz": 1.21, "highest_NQR_line_MHz": 0.611}, "B41": {"Vzz_1e21_V_per_m2": -0.69, "asymmetry": 0.42, "isotope": "11B", "quadrupole_coupling_size_MHz": 0.677, "highest_NQR_line_MHz": 0.348}, "B42": {"Vzz_1e21_V_per_m2": -0.93, "asymmetry": 0.13, "isotope": "11B", "quadrupole_coupling_size_MHz": 0.916, "highest_NQR_line_MHz": 0.459}, "B43": {"Vzz_1e21_V_per_m2": -0.94, "asymmetry": 0.54, "isotope": "11B", "quadrupole_coupling_size_MHz": 0.92, "highest_NQR_line_MHz": 0.482}, "B44": {"Vzz_1e21_V_per_m2": -0.92, "asymmetry": 0.55, "isotope": "11B", "quadrupole_coupling_size_MHz": 0.903, "highest_NQR_line_MHz": 0.474}, "B45": {"Vzz_1e21_V_per_m2": -0.67, "asymmetry": 0.05, "isotope": "11B", "quadrupole_coupling_size_MHz": 0.659, "highest_NQR_line_MHz": 0.33}, "B46": {"Vzz_1e21_V_per_m2": -0.68, "asymmetry": 0.45, "isotope": "11B", "quadrupole_coupling_size_MHz": 0.663, "highest_NQR_line_MHz": 0.343}, "B47": {"Vzz_1e21_V_per_m2": -1.02, "asymmetry": 0.4, "isotope": "11B", "quadrupole_coupling_size_MHz": 0.999, "highest_NQR_line_MHz": 0.513}, "B48": {"Vzz_1e21_V_per_m2": -0.88, "asymmetry": 0.38, "isotope": "11B", "quadrupole_coupling_size_MHz": 0.867, "highest_NQR_line_MHz": 0.443}, "B49": {"Vzz_1e21_V_per_m2": -0.91, "asymmetry": 0.05, "isotope": "11B", "quadrupole_coupling_size_MHz": 0.897, "highest_NQR_line_MHz": 0.449}, "B50": {"Vzz_1e21_V_per_m2": -0.74, "asymmetry": 0.61, "isotope": "11B", "quadrupole_coupling_size_MHz": 0.729, "highest_NQR_line_MHz": 0.387}, "B51": {"Vzz_1e21_V_per_m2": -1.14, "asymmetry": 0.76, "isotope": "11B", "quadrupole_coupling_size_MHz": 1.11, "highest_NQR_line_MHz": 0.609}, "B52": {"Vzz_1e21_V_per_m2": -1.07, "asymmetry": 0.66, "isotope": "11B", "quadrupole_coupling_size_MHz": 1.05, "highest_NQR_line_MHz": 0.564}, "B53": {"Vzz_1e21_V_per_m2": 0.44, "asymmetry": 0.94, "isotope": "11B", "quadrupole_coupling_size_MHz": 0.431, "highest_NQR_line_MHz": 0.245}, "B54": {"Vzz_1e21_V_per_m2": -0.97, "asymmetry": 0.32, "isotope": "11B", "quadrupole_coupling_size_MHz": 0.952, "highest_NQR_line_MHz": 0.484}, "B55": {"Vzz_1e21_V_per_m2": -0.74, "asymmetry": 0.37, "isotope": "11B", "quadrupole_coupling_size_MHz": 0.728, "highest_NQR_line_MHz": 0.372}, "B56": {"Vzz_1e21_V_per_m2": -0.84, "asymmetry": 0.3, "isotope": "11B", "quadrupole_coupling_size_MHz": 0.828, "highest_NQR_line_MHz": 0.42}}}, "structure": {"cell": {"a": 7.274, "b": 7.278, "c": 10.983, "alpha": 103.58, "beta": 100.69, "gamma": 111.15}, "sites": [["Sr", "1a", 0.0007, 0.0016, 0.0015], ["Sr", "1a", 0.2049, 0.4662, 0.2649], ["Al", "1a", 0.5605, 0.1774, 0.6153], ["Al", "1a", 0.5871, 0.4731, 0.8855], ["Al", "1a", 0.6277, 0.7744, 0.1527], ["Al", "1a", 0.9362, 0.5206, 0.5802], ["B", "1a", 0.004, 0.864, 0.494], ["B", "1a", 0.2003, 0.5985, 0.7734], ["B", "1a", 0.2033, 0.251, 0.4364], ["B", "1a", 0.2047, 0.0905, 0.2745], ["B", "1a", 0.2051, 0.7575, 0.9335], ["B", "1a", 0.2202, 0.3606, 0.7958], ["B", "1a", 0.2214, 0.1106, 0.5482], ["B", "1a", 0.2253, 0.6162, 0.0488], ["B", "1a", 0.2329, 0.371, 0.9647], ["B", "1a", 0.2326, 0.8653, 0.2986], ["B", "1a", 0.2415, 0.8696, 0.465], ["B", "1a", 0.3505, 0.6074, 0.9261], ["B", "1a", 0.3588, 0.11, 0.4241], ["B", "1a", 0.3709, 0.2804, 0.7076], ["B", "1a", 0.373, 0.6788, 0.6789], ["B", "1a", 0.3774, 0.5194, 0.525], ["B", "1a", 0.3812, 0.0209, 0.0238], ["B", "1a", 0.3825, 0.7921, 0.2101], ["B", "1a", 0.3839, 0.1812, 0.1856], ["B", "1a", 0.4043, 0.2853, 0.0506], ["B", "1a", 0.409, 0.7864, 0.5484], ["B", "1a", 0.515, 0.5195, 0.6769], ["B", "1a", 0.5178, 0.0226, 0.1791], ["B", "1a", 0.5616, 0.1891, 0.9662], ["B", "1a", 0.5643, 0.9407, 0.719], ["B", "1a", 0.5681, 0.4436, 0.2204], ["B", "1a", 0.5715, 0.18, 0.807], ["B", "1a", 0.5725, 0.697, 0.4687], ["B", "1a", 0.5858, 0.6902, 0.3126], ["B", "1a", 0.6112, 0.7773, 0.9566], ["B", "1a", 0.6274, 0.7715, 0.7975], ["B", "1a", 0.6297, 0.0234, 0.0473], ["B", "1a", 0.634, 0.286, 0.4588], ["B", "1a", 0.6309, 0.5262, 0.5488], ["B", "1a", 0.6367, 0.2741, 0.2999], ["B", "1a", 0.6789, 0.441, 0.0904], ["B", "1a", 0.6896, 0.9474, 0.5892], ["B", "1a", 0.7935, 0.1777, 0.2169], ["B", "1a", 0.7946, 0.6863, 0.7193], ["B", "1a", 0.8219, 0.6728, 0.0613], ["B", "1a", 0.8163, 0.2829, 0.0811], ["B", "1a", 0.8185, 0.4437, 0.2433], ["B", "1a", 0.8217, 0.9487, 0.7427], ["B", "1a", 0.8276, 0.1883, 0.5559], ["B", "1a", 0.8253, 0.7878, 0.5862], ["B", "1a", 0.8412, 0.3585, 0.8388], ["B", "1a", 0.848, 0.8559, 0.345], ["B", "1a", 0.9657, 0.6011, 0.8037], ["B", "1a", 0.9645, 0.0922, 0.3029], ["B", "1a", 0.9746, 0.6011, 0.9693], ["B", "1a", 0.9752, 0.1016, 0.4708], ["B", "1a", 0.9753, 0.3525, 0.7203], ["B", "1a", 0.9804, 0.8501, 0.2223], ["B", "1a", 0.9944, 0.213, 0.8314], ["B", "1a", 0.9938, 0.3737, 0.9907], ["B", "1a", 0.9991, 0.7096, 0.3344]], "relaxed_in": "r²SCAN", "starting_structure": "a guess, made by putting other elements into another crystal's structure, and relaxing or resizing it with learned potentials"}, "ground_state": {"method": "r²SCAN", "program": "dft", "energy_above_hull_meV_per_atom": 4, "magnetic_order": "none"}, "notes_on_the_results": {"notes": ["By Löwdin's projections, Al1's p orbital along the axis of Vzz holds 0.35 electrons, and the two across it 0.49 each on average; Al2's p orbital along the axis of Vzz holds 0.36 electrons, and the two across it 0.49 each on average; Al3's p orbital along the axis of Vzz holds 0.35 electrons, and the two across it 0.49 each on average. These counts move charge from anions to cations, so they compare only between sites with like neighbours, and to about 0.03 electron. In our tests an imbalance of under 0.2 electron followed the gradient poorly.", "Where the asymmetry is near 1, Vzz's sign and axis say little.", "The remaining notes are on the crystal's structure and ground state.", "At its size, the gap in r²SCAN is typically 20 to 40% too narrow, by our tests, and can be under half the real one."]}, "run_times": {"this_property": ["r²SCAN single point with electric field gradients (62 atoms, 100 k-points): 48 s on 16 vCPUs (Intel Xeon).", "r²SCAN single point (62 atoms, 100 k-points): 88 s on 16 vCPUs (Intel Xeon).", "Together these used 36 vCPU-minutes."]}}